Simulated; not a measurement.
{"formula": "Y3PoI7", "space_group": "P3m1", "property": "Bader charges", "method": {"name": "r²SCAN+rVV10, with Bader's analysis of the density", "program": "our DFT code", "known_error": "In our tests on over 100 crystals, our DFT code's and VASP's mean charges of an element differed by 0.01 e in the median, and by about 0.3 e at most, in perchlorates, where our DFT code's match a calculation with all the electrons."}, "notes": ["A Bader charge is not an oxidation state: in a salt it's usually smaller, and in an alloy it also counts how the atoms share the space.", "Our own script averages the atoms' charges, and gives any maximum of the density on a bond between two like atoms of a non-metal or metalloid to those atoms.", "The values leave out spin–orbit coupling.", "The remaining notes are on the crystal's structure and ground state.", "Nearly all the compounds of Po from which the hull is built are copies of like elements' compounds, so a missing competing phase is likelier than usual.", "Without spin–orbit coupling, the gap in r²SCAN+rVV10 of a compound of Pb, Bi or Po can be far wider than the real one, as it is in PbTe and Bi₂Te₃.", "With spin–orbit coupling a gap in r²SCAN+rVV10 is usually too narrow, so it needn't be nearer the real one than the gap without."], "values": {"mean_charges_e": {"Y": 1.92, "Po": -1.05, "I": -0.67}, "mean_basin_volumes_Å3": {"Y": 16.2, "Po": 51.1, "I": 49.9}}, "structure": {"cell": {"a": 8.656, "c": 6.951}, "sites": [["Y", "3d", 0.1614, 0.8386, 0], ["Po", "1a", 0, 0, 0.2683], ["I", "1b", "1/3", "2/3", 0.7365], ["I", "3d", 0.4984, 0.5016, 0.2408], ["I", "3d", 0.8333, 0.1667, 0.7435]], "relaxed_in": "r²SCAN+rVV10", "starting_structure": "a guess, made by putting other elements into another crystal's structure, with its cell estimated from like compounds, by learned potentials and a fit to DFT's volumes"}, "ground_state": {"method": "r²SCAN+rVV10", "program": "our DFT code", "energy_above_hull_meV_per_atom": 15, "magnetic_order": "none"}, "run_times": {"this_property": ["Our DFT code, r²SCAN+rVV10 single point with Bader charges (11 atoms, 150 k-points): 89 s on 4 vCPUs (Intel Xeon)."]}}